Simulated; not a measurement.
{"material": "amorphous SiO₂/largely crystalline HfO₂ with an oxide layer of 50% Dy and 50% Ra", "family": "dipole layers between amorphous silica and largely crystalline hafnia", "design": {"dopant": "Dy", "codopant": "Ra", "share": 50}, "added_cations_1e14_per_cm2": {"Dy": 3.63, "Ra": 3.63}, "method": "Learned potentials made this structure. NEP89 quenched the two films, and PET-MAD relaxed them, and then, with every mass set to 25 u, melted the middle of the stack at 5000 K, held it at 3200 K for 4.5 ps, cooled it to 1400 K in 9 ps and then to 100 K, and relaxed it. r²SCAN in our DFT code at 500 eV (PAW, Γ point, dipole correction) then relaxed it for up to 12 steps, towards 0.12 eV/Å. Atoms tagged 0 stayed where the potentials put them, and those tagged 2 moved as one body. The undoped stacks' and crystalline oxides' values were calculated beforehand in our DFT code, with the same PAW files. A threshold shift is the vacuum step of a blank, which is the same stack with a layer of HfO₂, less this stack's. The learned potential is poor for open 4f shells, so it melted Y in place of Dy, and only the DFT relaxation tells the two apart. There Dy is trivalent, with its 4f electrons held in the core, so their levels are left out of the gap.", "check_against_measurements": "This method missed its check: for six elements, differences between mean shifts were 0.32 V off, where 0.25 was allowed and predicting no change gives 0.44. That supports a large change's direction, and not its size. The other quantities are unchecked. Measured with Dy alone, in other stacks: about −0.25 V from a 1 nm cap, of which an unknown share reached the interface (Van Elshocht et al., Journal of Vacuum Science and Technology B 27, 209, 2009). No measured shift was compared for Ra.", "limits": "There is no silicon channel, gate metal or fixed charge, and the layer was put at the interface by hand. The potentials have no explicit long-range electrostatics. PET-MAD's energies favour large dipoles more than r²SCAN's do, so it probably exaggerates differences between layers. The slab's free faces can set its gap. The melt's height is fixed by an assumed volume for each oxide, which the added thickness mostly repeats.", "note": "This is one small glass. Its step scatters from glass to glass by 0.6 to 1.2 V, depending on the layer, so only the mean of many is a prediction. A state's shares are as our DFT code divides it among the atoms, and another division would give other shares.", "caution": "Some of these results are doubtful; see the notes after them.", "zero_of_the_shifts": "The blank only adds HfO₂ to HfO₂, which should shift nothing, yet its vacuum step lies 0.26 ± 0.05 V from that of the stack with no layer, for an unknown cause. So the zero of these shifts is unsure by about that much, and those from the blank were mostly more negative than the measured ones.", "threshold_shift_of_all_cells_V": {"mean": -0.805, "standard_error": 0.084, "cells": 126, "mean_from_the_stack_with_no_layer": -0.534}, "r2SCAN": {"vacuum_step_hafnia_less_silica_eV": -0.519, "slab_gap_eV": 3.834, "highest_filled_state_shares": {"O": 0.94, "Si": 0.0, "Hf": 0.04, "Dy": 0.01, "Ra": 0.01}, "lowest_empty_state_shares": {"O": 0.51, "Si": 0.03, "Hf": 0.02, "Dy": 0.31, "Ra": 0.12}, "threshold_shift_V": -0.747, "largest_force_left_eV_per_angstrom": 0.098, "dopants": {"Dy": {"effective_coordination_number": 4.61, "oxygen_bond_angstrom": 2.209, "share_of_its_oxygens_on_Si": 0.41, "share_of_its_oxygens_on_Hf": 0.47}, "Ra": {"effective_coordination_number": 6.24, "oxygen_bond_angstrom": 2.82, "share_of_its_oxygens_on_Si": 0.43, "share_of_its_oxygens_on_Hf": 0.52}}, "Si_O_Si_bridges": 45, "oxygens_on_one_Si": 7, "O_O_bonds": 0}, "structure_from_the_learned_potentials": {"cell_angstrom": [10.5, 10.5, 30.0], "elements": "O O Si O O O O O O Si Si O Si Si Si O O O Si O O O Si O O O Si Si O O Si O O O Si O Si O O Si O O O O O Si O Si O Si Si O O Si Si Si O O O O O Si O O O O Si Si O O O O Hf O O Hf Hf O O Hf O O O Hf O O O O O O O O O Hf O O O Hf Hf O O Hf O Hf O O Hf O Hf O Hf O O O Hf O Hf Hf O O O O O Hf Hf O Hf Hf Hf Hf O O O O O O Hf O O O O Hf O O O O Dy Ra Ra Ra O Dy O O O Dy Ra O Dy O O O", "tags": "011110111000001011111011111000010110111000100010011000110110111011010101211221211111222112112222112221111222212121111222221121121111112211222222111111111111111111", "positions_angstrom": [[4.499, 5.243, 8.216], [2.001, 2.444, 9.846], [5.775, 4.155, 11.757], [2.581, 9.641, 16.912], [2.185, 7.994, 11.425], [5.368, 9.921, 8.046], [5.713, 4.978, 10.395], [9.355, 0.298, 9.749], [0.078, 6.777, 10.188], [0.792, 3.009, 8.866], [7.914, 2.068, 6.592], [8.447, 5.785, 8.725], [2.76, 0.124, 5.852], [0.438, 2.083, 6.082], [8.954, 6.654, 9.956], [2.792, 8.955, 5.438], [2.702, 5.624, 13.265], [8.438, 8.166, 9.601], [0.56, 7.668, 11.48], [0.294, 7.02, 12.9], [10.083, 9.006, 11.438], [0.823, 3.657, 5.697], [3.663, 8.472, 10.92], [6.097, 1.054, 10.043], [7.508, 9.901, 11.344], [8.463, 1.607, 11.807], [1.846, 2.062, 11.421], [3.788, 9.513, 8.239], [1.086, 4.467, 8.148], [6.609, 2.054, 5.587], [2.963, 7.455, 6.269], [4.491, 7.278, 10.187], [4.731, 3.863, 5.962], [6.605, 4.977, 12.911], [4.407, 5.709, 9.755], [4.02, 1.155, 5.433], [2.95, 4.642, 12.066], [1.556, 9.599, 13.766], [4.521, 9.014, 12.203], [8.201, 5.135, 7.268], [9.337, 1.757, 5.839], [6.716, 5.608, 6.699], [0.419, 1.35, 11.66], [8.079, 3.522, 7.296], [2.84, 0.066, 7.471], [6.01, 0.874, 8.461], [6.508, 2.752, 11.757], [5.057, 2.26, 6.119], [9.622, 5.495, 6.498], [9.647, 1.581, 10.699], [6.899, 1.031, 11.458], [3.342, 8.028, 7.746], [1.396, 0.926, 5.391], [5.08, 5.308, 6.687], [2.411, 0.444, 13.704], [8.174, 5.68, 12.913], [7.493, 1.018, 7.783], [2.84, 1.059, 12.217], [4.32, 3.828, 12.352], [1.676, 6.366, 6.286], [3.07, 5.186, 10.532], [5.226, 9.909, 13.372], [9.932, 2.902, 9.785], [4.261, 6.503, 5.888], [3.468, 9.634, 9.827], [8.365, 6.078, 11.348], [0.707, 5.04, 6.635], [8.809, 9.45, 10.496], [0.707, 1.94, 7.664], [1.774, 3.514, 12.157], [5.08, 1.998, 7.732], [6.101, 0.702, 12.889], [9.149, 4.771, 23.07], [7.25, 10.213, 18.948], [5.833, 8.732, 17.227], [3.897, 2.184, 24.175], [7.397, 2.185, 24.177], [3.94, 7.462, 15.344], [5.646, 6.134, 24.55], [2.241, 9.044, 19.116], [2.078, 7.622, 20.63], [5.656, 10.232, 20.989], [7.388, 5.288, 18.761], [10.258, 6.557, 17.216], [0.393, 8.908, 22.794], [9.15, 3.329, 24.599], [3.897, 8.907, 22.791], [3.64, 4.977, 18.837], [6.499, 3.585, 15.588], [3.901, 6.185, 22.591], [9.238, 0.252, 20.786], [0.752, 0.113, 18.818], [7.391, 8.906, 22.792], [9.142, 10.02, 23.077], [7.395, 6.187, 22.591], [9.142, 0.885, 24.549], [0.417, 5.405, 18.905], [0.319, 6.649, 20.52], [5.645, 10.023, 23.08], [7.401, 3.657, 22.783], [2.146, 3.326, 24.593], [0.575, 1.166, 20.505], [0.084, 2.879, 19.632], [4.344, 9.151, 16.049], [9.008, 7.54, 20.227], [0.397, 6.188, 22.59], [5.65, 4.773, 23.068], [5.646, 0.888, 24.556], [0.394, 7.43, 24.18], [5.59, 2.205, 20.315], [3.895, 7.431, 24.18], [3.982, 10.446, 18.956], [9.141, 8.575, 24.604], [5.587, 5.12, 20.975], [9.064, 4.074, 18.928], [8.805, 7.819, 16.885], [7.367, 6.267, 20.504], [0.395, 2.184, 24.174], [2.145, 6.131, 24.546], [3.899, 3.655, 22.781], [2.145, 0.885, 24.547], [0.393, 0.936, 22.59], [2.11, 5.07, 20.943], [7.318, 1.063, 20.425], [7.392, 7.431, 24.181], [1.792, 1.557, 14.667], [1.927, 3.918, 19.095], [2.145, 10.018, 23.075], [5.525, 9.081, 19.171], [3.887, 6.273, 20.382], [3.84, 7.814, 18.868], [7.949, 2.458, 19.112], [9.116, 4.984, 20.873], [2.176, 10.286, 20.931], [3.903, 0.936, 22.592], [2.145, 8.574, 24.602], [4.0, 1.112, 20.588], [2.47, 2.31, 20.196], [7.392, 0.937, 22.593], [0.397, 3.656, 22.779], [5.642, 8.578, 24.609], [2.149, 4.77, 23.068], [9.146, 6.133, 24.548], [5.648, 3.331, 24.594], [8.078, 6.87, 13.952], [0.922, 6.582, 15.699], [7.36, 2.93, 13.919], [9.081, 9.266, 14.288], [6.545, 6.349, 15.984], [5.551, 3.297, 17.958], [1.839, 2.995, 17.33], [9.262, 9.508, 18.291], [3.946, 0.011, 14.293], [9.77, 0.144, 16.472], [6.002, 9.179, 14.549], [2.1, 7.479, 14.136], [0.8, 4.085, 14.805], [8.972, 4.357, 13.456], [1.246, 0.912, 16.752], [9.405, 4.71, 17.001], [0.554, 7.971, 18.555], [5.832, 7.542, 20.357]]}, "structure_after_r2SCAN": {"cell_angstrom": [10.5, 10.5, 30.0], "elements": "O O Si O O O O O O Si Si O Si Si Si O O O Si O O O Si O O O Si Si O O Si O O O Si O Si O O Si O O O O O Si O Si O Si Si O O Si Si Si O O O O O Si O O O O Si Si O O O O Hf O O Hf Hf O O Hf O O O Hf O O O O O O O O O Hf O O O Hf Hf O O Hf O Hf O O Hf O Hf O Hf O O O Hf O Hf Hf O O O O O Hf Hf O Hf Hf Hf Hf O O O O O O Hf O O O O Hf O O O O Dy Ra Ra Ra O Dy O O O Dy Ra O Dy O O O", "tags": "011110111000001011111011111000010110111000100010011000110110111011010101211221211111222112112222112221111222212121111222221121121111112211222222111111111111111111", "positions_angstrom": [[4.499, 5.243, 8.216], [1.986, 2.464, 9.864], [5.735, 4.16, 11.785], [2.664, 9.802, 17.02], [2.157, 8.033, 11.417], [5.368, 9.921, 8.046], [5.684, 4.977, 10.413], [9.352, 0.277, 9.749], [0.058, 6.786, 10.229], [0.792, 3.009, 8.866], [7.914, 2.068, 6.592], [8.447, 5.785, 8.725], [2.76, 0.124, 5.852], [0.438, 2.083, 6.082], [8.94, 6.648, 9.978], [2.792, 8.955, 5.438], [2.719, 5.696, 13.244], [8.409, 8.16, 9.648], [0.539, 7.683, 11.523], [0.318, 7.058, 12.957], [10.053, 9.012, 11.48], [0.823, 3.657, 5.697], [3.644, 8.481, 10.932], [6.082, 1.056, 10.037], [7.495, 9.926, 11.367], [8.42, 1.659, 11.744], [1.808, 2.104, 11.449], [3.788, 9.513, 8.239], [1.086, 4.467, 8.148], [6.609, 2.054, 5.587], [2.963, 7.455, 6.269], [4.464, 7.278, 10.196], [4.731, 3.863, 5.962], [6.58, 4.971, 12.926], [4.387, 5.708, 9.764], [4.02, 1.155, 5.433], [2.914, 4.674, 12.071], [1.552, 9.666, 13.8], [4.483, 9.004, 12.238], [8.201, 5.135, 7.268], [9.337, 1.757, 5.839], [6.716, 5.608, 6.699], [0.383, 1.385, 11.65], [8.079, 3.522, 7.296], [2.84, 0.066, 7.471], [6.01, 0.874, 8.461], [6.437, 2.747, 11.772], [5.057, 2.26, 6.119], [9.622, 5.495, 6.498], [9.621, 1.586, 10.672], [6.867, 1.052, 11.465], [3.342, 8.028, 7.746], [1.396, 0.926, 5.391], [5.08, 5.308, 6.687], [2.409, 0.512, 13.759], [8.145, 5.675, 12.917], [7.493, 1.018, 7.783], [2.802, 1.115, 12.255], [4.273, 3.847, 12.362], [1.676, 6.366, 6.286], [3.041, 5.184, 10.52], [5.211, 9.912, 13.396], [9.912, 2.899, 9.744], [4.261, 6.503, 5.888], [3.477, 9.64, 9.825], [8.343, 6.029, 11.34], [0.707, 5.04, 6.635], [8.792, 9.452, 10.532], [0.707, 1.94, 7.664], [1.721, 3.563, 12.174], [5.08, 1.998, 7.732], [6.059, 0.701, 12.878], [9.239, 5.051, 23.191], [7.348, 10.407, 19.054], [5.863, 8.915, 17.319], [3.988, 2.464, 24.297], [7.488, 2.465, 24.299], [3.937, 7.524, 15.483], [5.737, 6.413, 24.672], [2.32, 9.252, 19.243], [2.14, 7.86, 20.762], [5.735, 10.453, 21.104], [7.491, 5.494, 18.87], [10.391, 6.739, 17.297], [0.484, 9.187, 22.915], [9.24, 3.608, 24.721], [3.987, 9.186, 22.912], [3.715, 5.187, 18.98], [6.589, 3.672, 15.622], [3.992, 6.465, 22.713], [9.32, 0.478, 20.938], [0.822, 0.302, 18.936], [7.482, 9.185, 22.914], [9.232, 10.299, 23.198], [7.486, 6.466, 22.713], [9.233, 1.165, 24.671], [0.52, 5.599, 19.009], [0.411, 6.854, 20.621], [5.735, 10.303, 23.202], [7.492, 3.936, 22.905], [2.237, 3.606, 24.715], [0.658, 1.377, 20.613], [0.163, 3.089, 19.76], [4.378, 9.226, 16.111], [9.108, 7.753, 20.316], [0.488, 6.467, 22.712], [5.74, 5.053, 23.19], [5.736, 1.168, 24.678], [0.484, 7.71, 24.302], [5.678, 2.407, 20.381], [3.986, 7.711, 24.301], [4.05, 10.666, 19.066], [9.232, 8.854, 24.726], [5.677, 5.367, 21.102], [9.149, 4.285, 19.024], [8.93, 7.984, 16.954], [7.466, 6.478, 20.608], [0.486, 2.463, 24.295], [2.235, 6.411, 24.668], [3.99, 3.935, 22.903], [2.236, 1.164, 24.668], [0.484, 1.216, 22.712], [2.185, 5.313, 21.07], [7.412, 1.275, 20.51], [7.482, 7.71, 24.302], [1.832, 1.636, 14.733], [2.009, 4.111, 19.209], [2.235, 10.298, 23.196], [5.604, 9.313, 19.258], [3.977, 6.479, 20.492], [3.918, 8.025, 19.035], [8.054, 2.655, 19.199], [9.216, 5.21, 20.992], [2.263, 10.516, 21.059], [3.994, 1.216, 22.714], [2.236, 8.854, 24.724], [4.093, 1.335, 20.696], [2.547, 2.529, 20.342], [7.483, 1.216, 22.715], [0.488, 3.936, 22.901], [5.733, 8.857, 24.73], [2.24, 5.05, 23.19], [9.236, 6.413, 24.67], [5.738, 3.61, 24.716], [8.078, 6.899, 13.904], [0.975, 6.763, 15.73], [7.358, 2.962, 13.942], [9.222, 9.212, 14.372], [6.698, 6.49, 16.06], [5.618, 3.532, 18.034], [1.958, 3.165, 17.465], [9.353, 9.679, 18.353], [3.944, 0.042, 14.313], [9.882, 0.304, 16.575], [5.997, 9.192, 14.569], [2.176, 7.553, 14.15], [0.783, 4.202, 14.846], [8.948, 4.362, 13.461], [1.35, 1.077, 16.862], [9.526, 4.9, 17.098], [0.662, 8.157, 18.64], [5.97, 7.773, 20.418]]}, "notes_on_the_results": {"known_limit": "Where our DFT code holds a lanthanide's 4f shell in the core, it uses pslibrary's PAW files with an added f projector. That projector was set by agreement with VASP, so a repeat in VASP isn't wholly independent. "}, "run_times": ["melt and quench of 2 cells with the learned potential PET-MAD, 64 runs (162 atoms): 3,016 to 5,166 s each on 4 vCPUs (AMD EPYC, Intel Xeon).", "r²SCAN relaxation in our DFT code, 126 runs (162 atoms): 286 to 3,027 s each on 16 vCPUs (AMD EPYC, Intel Xeon).", "HSE06 single point in our DFT code, 4 runs (162 atoms): 567 to 840 s each on 16 vCPUs (AMD EPYC)."]}